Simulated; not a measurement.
{"formula": "UCrB4", "space_group": "Pbam", "property": "relaxed structure and formation energy", "method": {"name": "r²SCAN", "program": "dft", "known_error": "On compounds of Pa to Cm in our tests, with or without rVV10, it missed over 50 measured formation enthalpies by 0.07 to 0.08 eV per atom and 147 volumes by 2.2% on average."}, "notes": ["A learned potential took the relaxation's first steps, and DFT finished it. No distortion of lower symmetry was looked for, except any that an order of spins or orbitals brings, so the crystal may be unstable against one.", "The values with spin–orbit coupling rest on a further run, with no atom moved and the spins started along c. All the others leave it out. With Pa to Cm we haven't tested the coupling's effect on the formation energy, which can differ much between functionals.", "The hull is built from a list of measured and predicted phases of these elements, in the same method. Most of those were relaxed by a learned potential and then loosely by DFT, which in a few left the potential's cell as it was.", "In our tests the cohesive energies of 22 transition metals missed by 0.4 eV per atom on average, and a compound carries its elements' errors in proportion.", "In our tests the cohesive energies of Th to Cm missed by up to 1 eV per atom.", "The states at the Fermi level are averaged over about 0.1 eV.", "A label such as B1 counts that element's sites, in the structure's order.", "r²SCAN puts the magnetic metals Cr, Fe and Co too low in energy beside many of their compounds, so one that has been made can seem unstable, most of all where that element is among its competing phases. In our tests, the formation energies of CoSb, Co₂P, Zr₂Co, HfCo₂, FeGe, FeSi and Cr₃Si lay about 0.1 to 0.2 eV per atom above measured ones, but those of Pt's alloys with Cr or Fe (CrPt₃, FePt, FePt₃ and Fe₃Pt) lay about as far below.", "A partly filled 5f shell has several states in r²SCAN, and a calculation can end in one that is up to 0.1 eV per atom above the lowest, with another gap and another ranking of the magnetic orders. In our tests, r²SCAN's volumes for metals with moments on uranium ran from 4% too small to 7% too large.", "The moments on uranium are the spins alone, without the orbital moment, which opposes the spin and is usually as large or larger. The real moments on uranium, and their order, may be quite different, and in many such metals they vanish.", "Uranium has no stable isotope, so this crystal is radioactive.", "DFT can miss strong correlation in the 5f bands of uranium, so the real states at the Fermi level may be quite different.", "r²SCAN can give a metal moments that are too large, or that the real one lacks, and can choose the wrong order."], "structure": {"cell": {"a": 5.927, "b": 11.476, "c": 3.461}, "sites": [["U", "4g", 0.1262, 0.1506, 0], ["Cr", "4g", 0.1312, 0.4118, 0], ["B", "4h", 0.0277, 0.6915, 0.5], ["B", "4h", 0.1146, 0.5458, 0.5], ["B", "4h", 0.1355, 0.9665, 0.5], ["B", "4h", 0.2156, 0.8128, 0.5]], "relaxed_in": "r²SCAN", "before_relaxation": {"source": "a calculated one from the Materials Project", "space_group": "Pbam", "cell": {"a": 5.858, "b": 11.354, "c": 3.486}, "sites": [["U", "4g", 0.1253, 0.1506, 0], ["Cr", "4g", 0.1299, 0.4119, 0], ["B", "4h", 0.0276, 0.6917, 0.5], ["B", "4h", 0.1144, 0.5462, 0.5], ["B", "4h", 0.1352, 0.9668, 0.5], ["B", "4h", 0.2162, 0.8131, 0.5]]}}, "values": {"formation_energy_eV_per_atom": -0.571, "energy_above_hull_meV_per_atom": 0, "cohesive_energy_eV_per_atom": 6.19, "band_gap_eV": 0.0, "states_at_fermi_level_per_eV_per_atom": 0.42, "unenhanced_sommerfeld_coefficient_mJ_per_K2_per_mol_of_atoms": 1.0, "density_g_per_cm3": 9.4, "volume_Å3_per_atom": 9.81, "magnetic_order": "antiferromagnetic", "kind_of_order_is_decided_in_this_method": true, "net_moment_μB_per_formula_unit": 0.0, "formation_energy_with_spin_orbit_eV_per_atom": -0.594, "band_gap_with_spin_orbit_eV": 0.0, "states_at_fermi_level_with_spin_orbit_per_eV_per_atom": 0.52, "dimensions_of_bonding": 3, "is_polar": false, "nearest_neighbours_Å": {"B–B": 1.72, "Cr–B": 2.26, "U–B": 2.61}, "neighbours": {"U": "14 B at 2.61 to 2.73 Å, 4 Cr at 3.00 to 3.09 Å and 5 U (2 at 3.46, 2 at 3.74 and 1 at 3.77 Å)", "Cr": "10 B at 2.26 to 2.32 Å, 1 Cr at 2.55 Å and 4 U at 3.00 to 3.09 Å", "B1": "3 B (1 at 1.75, 1 at 1.78 and 1 at 1.85 Å), 2 Cr at 2.30 Å and 4 U (2 at 2.67 and 2 at 2.72 Å)", "B2": "3 B (1 at 1.72, 1 at 1.74 and 1 at 1.75 Å), 4 Cr (2 at 2.31 and 2 at 2.32 Å) and 2 U at 2.61 Å", "B3": "3 B (1 at 1.74, 1 at 1.78 and 1 at 1.83 Å), 2 Cr at 2.30 Å and 4 U (2 at 2.68 and 2 at 2.73 Å)", "B4": "3 B (1 at 1.78, 1 at 1.83 and 1 at 1.85 Å), 2 Cr at 2.26 Å and 4 U (2 at 2.70 and 2 at 2.71 Å)"}, "lowest_mixture_of_other_formulas": [{"formula": "UCr2B6", "space_group": "Immm", "share_of_atoms": 0.75, "formation_energy_eV_per_atom": -0.558, "structure_is_by_analogy": true}, {"formula": "UB2", "space_group": "P6/mmm", "share_of_atoms": 0.25, "formation_energy_eV_per_atom": -0.597, "structure_is_from": "the Materials Project"}], "energy_above_that_mixture_meV_per_atom": -3}, "notes_on_the_results": {"notes": ["The formation energy is relative to α-U, antiferromagnetic bcc Cr and α-rhombohedral B.", "Another structure of this formula, one built by analogy with a form of UWB₄, in space group Cmmm, lies 1 meV per atom above the crystal, which counts as a tie, and has nearly the same volume.", "The relaxed crystal is itself among the listed phases, one from the Materials Project, and the Materials Project or the COD lists a sample in its space group."]}, "run_times": {"relaxation_and_ground_state": ["The learned potential PET-OMat, first guess at the structure, which DFT may not use (24 atoms): 8 s on 4 vCPUs (AMD EPYC).", "r²SCAN single point, 2 runs (24 atoms, 48 k-points, spin-polarised): 76 to 89 s each on 4 vCPUs (AMD EPYC).", "r²SCAN single point, 67 runs: from 21 s (24 atoms, 210 k-points, light settings) to 5.9 min (24 atoms, 360 k-points, spin-polarised) on 16 vCPUs (AMD EPYC), summing to 2.0 h.", "r²SCAN relaxation, 12 runs (24 atoms, spin-polarised): from 2.7 min (180 k-points, 6 steps) to 14 min (160 k-points, 7 steps) on 16 vCPUs (AMD EPYC), summing to 77 min.", "r²SCAN single point with band energies (24 atoms, 360 k-points, bands at 260 k-points, spin-polarised): 4.4 min on 16 vCPUs (AMD EPYC).", "r²SCAN single point with density of states (24 atoms, 135 k-points, 1,080-point k-mesh for the density of states, spin-polarised): 1.9 min on 16 vCPUs (AMD EPYC).", "r²SCAN+SOC single point with density of states (24 atoms, 135 k-points, 1,080-point k-mesh for the density of states): 14 min on 16 vCPUs (AMD EPYC).", "Together these used 58 vCPU-hours."]}}